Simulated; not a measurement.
{"formula": "CaBiO3", "space_group": "P2_1/c", "property": "infrared spectrum", "method": {"name": "r²SCAN, from the harmonic vibrations at Γ and the Born charges", "program": "dft", "known_error": "In our tests of r²SCAN on 200 measured infrared and Raman lines of 41 crystals, half of the frequencies were within 1.6% and nine in ten within 7%, soft ones worst, but no intensity was compared with a measurement."}, "notes": ["By symmetry, the optical modes are 12Ag + 12Bg, seen in Raman spectra alone; and 17Au + 16Bu, seen in infrared spectra alone.", "Only a few kinds of bond are examined in naming a mode's motion, so it may also stretch others.", "The lines are at their harmonic, transverse frequencies, and a negative one is imaginary. Stability away from Γ wasn't calculated. Intensities are areas, averaged over directions and for a mole of the formula as it's written. A relative one has the largest as 100, and is null where symmetry forbids the line. Brackets give the direction of the field that is absorbed. Only the main shares of the kinetic energy are given.", "The values leave out spin–orbit coupling.", "The remaining notes are on the crystal's structure and ground state.", "With spin–orbit coupling a gap in r²SCAN is usually too narrow, so it needn't be nearer the real one than the gap without."], "caution": "Some of these results are doubtful; see the notes after them.", "structure": {"cell": {"a": 5.744, "b": 6.015, "c": 10.08, "beta": 124.4}, "sites": [["Ca", "4e", 0.2279, 0.0565, 0.7443], ["Bi", "2a", 0, 0, 0], ["Bi", "2d", 0.5, 0, 0.5], ["O", "4e", 0.1396, 0.1805, 0.4396], ["O", "4e", 0.2457, 0.7087, 0.4212], ["O", "4e", 0.397, 0.0693, 0.265]], "relaxed_in": "r²SCAN", "starting_structure": "a calculated one from the Materials Project"}, "values": {"infrared_active_lines": 33, "strongest_line_cm-1": null, "as_calculated_for_the_unstable_structure": {"strongest_line_cm-1": 454, "its_intensity_km_per_mol": 621, "total_intensity_km_per_mol": 4992, "highest_polar_longitudinal_frequency_cm-1": 582, "lines": [{"frequency_cm-1": -44, "symmetry": "Bu (⊥ b)", "relative_intensity": 44, "raman_active": false, "kinetic_energy": "O 63%, Bi 21%, Ca 16%"}, {"frequency_cm-1": 45, "symmetry": "Au (∥ b)", "relative_intensity": 2, "raman_active": false, "kinetic_energy": "Bi 48%, O 41%"}, {"frequency_cm-1": 65, "symmetry": "Au (∥ b)", "relative_intensity": 1, "raman_active": false, "kinetic_energy": "Bi 85%"}, {"frequency_cm-1": 79, "symmetry": "Bu (⊥ b)", "relative_intensity": 4, "raman_active": false, "kinetic_energy": "Bi 88%"}, {"frequency_cm-1": 79, "symmetry": "Ag", "relative_intensity": null, "raman_active": true, "kinetic_energy": "O 52%, Ca 48%"}, {"frequency_cm-1": 85, "symmetry": "Au (∥ b)", "relative_intensity": 0, "raman_active": false, "kinetic_energy": "Bi 95%"}, {"frequency_cm-1": 99, "symmetry": "Au (∥ b)", "relative_intensity": 0, "raman_active": false, "kinetic_energy": "Bi 55%, O 41%"}, {"frequency_cm-1": 101, "symmetry": "Bg", "relative_intensity": null, "raman_active": true, "kinetic_energy": "O 82%, Ca 18%"}, {"frequency_cm-1": 106, "symmetry": "Bu (⊥ b)", "relative_intensity": 12, "raman_active": false, "kinetic_energy": "Bi 52%, Ca 31%, O 18%"}, {"frequency_cm-1": 116, "symmetry": "Bu (⊥ b)", "relative_intensity": 25, "raman_active": false, "kinetic_energy": "Bi 81%, O 16%"}, {"frequency_cm-1": 125, "symmetry": "Ag", "relative_intensity": null, "raman_active": true, "kinetic_energy": "O 70%, Ca 30%"}, {"frequency_cm-1": 130, "symmetry": "Au (∥ b)", "relative_intensity": 7, "raman_active": false, "kinetic_energy": "O 60%, Bi 36%"}, {"frequency_cm-1": 137, "symmetry": "Bu (⊥ b)", "relative_intensity": 10, "raman_active": false, "kinetic_energy": "Bi 79%"}, {"frequency_cm-1": 137, "symmetry": "Au (∥ b)", "relative_intensity": 10, "raman_active": false, "kinetic_energy": "Bi 51%, Ca 40%"}, {"frequency_cm-1": 159, "symmetry": "Bu (⊥ b)", "relative_intensity": 36, "raman_active": false, "kinetic_energy": "O 52%, Ca 38%"}, {"frequency_cm-1": 167, "symmetry": "Au (∥ b)", "relative_intensity": 8, "raman_active": false, "kinetic_energy": "Bi 38%, Ca 33%, O 30%"}, {"frequency_cm-1": 172, "symmetry": "Au (∥ b)", "relative_intensity": 1, "raman_active": false, "kinetic_energy": "Ca 49%, O 33%, Bi 17%"}, {"frequency_cm-1": 173, "symmetry": "Bg", "relative_intensity": null, "raman_active": true, "kinetic_energy": "Ca 85%"}, {"frequency_cm-1": 176, "symmetry": "Ag", "relative_intensity": null, "raman_active": true, "kinetic_energy": "Ca 85%"}, {"frequency_cm-1": 200, "symmetry": "Bg", "relative_intensity": null, "raman_active": true, "kinetic_energy": "Ca 61%, O 39%"}, {"frequency_cm-1": 204, "symmetry": "Bg", "relative_intensity": null, "raman_active": true, "kinetic_energy": "Ca 51%, O 49%"}, {"frequency_cm-1": 206, "symmetry": "Au (∥ b)", "relative_intensity": 1, "raman_active": false, "kinetic_energy": "Ca 40%, O 36%, Bi 24%"}, {"frequency_cm-1": 213, "symmetry": "Bu (⊥ b)", "relative_intensity": 6, "raman_active": false, "kinetic_energy": "Ca 43%, Bi 34%, O 22%"}, {"frequency_cm-1": 228, "symmetry": "Bu (⊥ b)", "relative_intensity": 2, "raman_active": false, "kinetic_energy": "O 40%, Ca 32%, Bi 28%"}, {"frequency_cm-1": 246, "symmetry": "Ag", "relative_intensity": null, "raman_active": true, "kinetic_energy": "O 57%, Ca 43%"}, {"frequency_cm-1": 249, "symmetry": "Bu (⊥ b)", "relative_intensity": 25, "raman_active": false, "kinetic_energy": "O 59%, Ca 25%, Bi 16%"}, {"frequency_cm-1": 250, "symmetry": "Ag", "relative_intensity": null, "raman_active": true, "kinetic_energy": "Ca 73%, O 27%"}, {"frequency_cm-1": 252, "symmetry": "Au (∥ b)", "relative_intensity": 73, "raman_active": false, "kinetic_energy": "O 67%, Ca 17%, Bi 16%"}, {"frequency_cm-1": 252, "symmetry": "Bg", "relative_intensity": null, "raman_active": true, "kinetic_energy": "O 52%, Ca 48%"}, {"frequency_cm-1": 256, "symmetry": "Au (∥ b)", "relative_intensity": 9, "raman_active": false, "kinetic_energy": "O 56%, Ca 31%"}, {"frequency_cm-1": 279, "symmetry": "Ag", "relative_intensity": null, "raman_active": true, "kinetic_energy": "O 88%"}, {"frequency_cm-1": 280, "symmetry": "Bg", "relative_intensity": null, "raman_active": true, "kinetic_energy": "O 83%, Ca 17%"}, {"frequency_cm-1": 284, "symmetry": "Bu (⊥ b)", "relative_intensity": 21, "raman_active": false, "kinetic_energy": "O 45%, Ca 32%, Bi 22%"}, {"frequency_cm-1": 286, "symmetry": "Au (∥ b)", "relative_intensity": 26, "raman_active": false, "kinetic_energy": "O 47%, Ca 33%, Bi 20%"}, {"frequency_cm-1": 294, "symmetry": "Bu (⊥ b)", "relative_intensity": 69, "raman_active": false, "kinetic_energy": "O 88%", "motion": "stretches Bi–O"}, {"frequency_cm-1": 328, "symmetry": "Bu (⊥ b)", "relative_intensity": 58, "raman_active": false, "kinetic_energy": "O 79%", "motion": "stretches Bi–O"}, {"frequency_cm-1": 338, "symmetry": "Au (∥ b)", "relative_intensity": 29, "raman_active": false, "kinetic_energy": "O 83%"}, {"frequency_cm-1": 339, "symmetry": "Bg", "relative_intensity": null, "raman_active": true, "kinetic_energy": "O 90%"}, {"frequency_cm-1": 352, "symmetry": "Ag", "relative_intensity": null, "raman_active": true, "kinetic_energy": "O 94%"}, {"frequency_cm-1": 369, "symmetry": "Bu (⊥ b)", "relative_intensity": 35, "raman_active": false, "kinetic_energy": "O 86%"}, {"frequency_cm-1": 371, "symmetry": "Ag", "relative_intensity": null, "raman_active": true, "kinetic_energy": "O 99%"}, {"frequency_cm-1": 382, "symmetry": "Ag", "relative_intensity": null, "raman_active": true, "kinetic_energy": "O 100%"}, {"frequency_cm-1": 390, "symmetry": "Au (∥ b)", "relative_intensity": 4, "raman_active": false, "kinetic_energy": "O 90%", "motion": "stretches Bi–O"}, {"frequency_cm-1": 391, "symmetry": "Bg", "relative_intensity": null, "raman_active": true, "kinetic_energy": "O 96%"}, {"frequency_cm-1": 416, "symmetry": "Au (∥ b)", "relative_intensity": 20, "raman_active": false, "kinetic_energy": "O 92%", "motion": "stretches Bi–O"}, {"frequency_cm-1": 418, "symmetry": "Bg", "relative_intensity": null, "raman_active": true, "kinetic_energy": "O 99%"}, {"frequency_cm-1": 427, "symmetry": "Bu (⊥ b)", "relative_intensity": 80, "raman_active": false, "kinetic_energy": "O 96%", "motion": "stretches Bi–O"}, {"frequency_cm-1": 454, "symmetry": "Au (∥ b)", "relative_intensity": 100, "raman_active": false, "kinetic_energy": "O 96%", "motion": "stretches Bi–O"}, {"frequency_cm-1": 462, "symmetry": "Bu (⊥ b)", "relative_intensity": 5, "raman_active": false, "kinetic_energy": "O 97%", "motion": "stretches Bi–O"}, {"frequency_cm-1": 463, "symmetry": "Ag", "relative_intensity": null, "raman_active": true, "kinetic_energy": "O 100%", "motion": "stretches Bi–O"}, {"frequency_cm-1": 468, "symmetry": "Bu (⊥ b)", "relative_intensity": 80, "raman_active": false, "kinetic_energy": "O 96%", "motion": "stretches Bi–O"}, {"frequency_cm-1": 477, "symmetry": "Au (∥ b)", "relative_intensity": 0, "raman_active": false, "kinetic_energy": "O 94%", "motion": "stretches Bi–O"}, {"frequency_cm-1": 493, "symmetry": "Ag", "relative_intensity": null, "raman_active": true, "kinetic_energy": "O 100%", "motion": "stretches Bi–O"}, {"frequency_cm-1": 494, "symmetry": "Bg", "relative_intensity": null, "raman_active": true, "kinetic_energy": "O 100%", "motion": "stretches Bi–O"}, {"frequency_cm-1": 553, "symmetry": "Bg", "relative_intensity": null, "raman_active": true, "kinetic_energy": "O 96%", "motion": "stretches Bi–O"}, {"frequency_cm-1": 554, "symmetry": "Ag", "relative_intensity": null, "raman_active": true, "kinetic_energy": "O 100%", "motion": "stretches Bi–O"}, {"frequency_cm-1": 572, "symmetry": "Bg", "relative_intensity": null, "raman_active": true, "kinetic_energy": "O 100%", "motion": "stretches Bi–O"}]}}, "ground_state": {"method": "r²SCAN", "program": "dft", "energy_above_hull_meV_per_atom": 20, "magnetic_order": "none"}, "notes_on_the_results": {"notes": ["The second strongest line, at 427 cm⁻¹, is 80% as strong as the strongest, so a small error could make them change places. No line or strength counts as a value, since the structure is unstable.", "The Born charges, as means over directions and each element's atoms, are 2.44 for Ca, 5.19 for Bi and −2.54 for O. A line's dipole needn't follow from the mean Born charges, since their principal values run from −4.12 to −1.63 for O.", "An imaginary frequency means that in r²SCAN the crystal would distort along that vibration. Moving the atoms along the vibration at 44i cm⁻¹ would lower the space group to Pc.", "The remaining notes are on the crystal's structure and ground state.", "The crystal lies 20 meV per atom above another structure of this formula, one from OQMD in space group R3.", "At its size, the gap in r²SCAN is typically 20 to 40% too narrow, by our tests, and can be under half the real one."]}, "run_times": {"this_property": ["r²SCAN DFPT Γ-point phonons, permittivity and Born charges with their ground state (20 atoms, 60 k-points, further k-points of its own for the field's response): 1.8 min on 16 vCPUs (AMD EPYC)."]}}